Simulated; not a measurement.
{"film": "amorphous Ga₂O₃", "defect": "an oxygen vacancy", "method": "Plane-wave PAW DFT in VASP 6.6.1, with the potentials In_d, Ga_d_GW, Zn, O and H, at 450 eV, in a periodic amorphous cell of about 72 metal atoms, made self-consistent at the one k-point (¼, ¼, ¼). Each run begins with a rough one in PBEsol, which in a charged cell gives a BRMIX warning, as it starts from neutral atoms. Every run is a single point at a structure that r²SCAN relaxed in our DFT code, in a cell that a learned potential had quenched. A defect's structure is a minimum from a search about one site. It needn't be the lowest there, nor its charge the stable one. The cell has one defect for about 100 O, and a uniform background cancels any charge. Its O are matched to the perfect film's by the least movement, which also names any vacant site, and a distance from the defect is from the nearest of that site and its H. r²SCAN and LAK are meta-GGAs, and HSE06 is a screened hybrid. A shift is a core electron's binding energy, as XPS sees it, less its element's mean in the perfect cell. An initial-state shift has no hole, and is that of the depth of r²SCAN's 1s level, for the metals too. A shift with the hole comes from the cost in total energy of taking an electron from one atom's O 1s, In 3d, Ga 2p or Zn 2p shell and out of the cell, while the valence electrons relax, without spin, and the atoms and the other core electrons are held. That cost less the 1s level's depth is set against its mean over eight O, or two atoms of that metal, drawn at random from the perfect cell, and the difference is added to the initial-state shift. A defect's cell is aligned with the perfect one on the levels of the half of the atoms that lie furthest from the defect. The atoms described are any hydroxyl's O, the nearest metal to any H on metal and, where electrons are trapped, the nearby metal or pair of metals whose spheres gain most s electrons in r²SCAN. Beside an H, those must also match the metals that hold the electrons in our DFT code. If that leaves no O or no metal, the most changed one is added, which is that within 4 Å whose 1s level the defect moves most, up or down. In, Ga and Zn count as bonded to O within 2.65, 2.35 and 2.5 Å, and to H within 2.45, 2.2 and 2.25, and H to O within 1.3.", "film's_making": "The film is modelled by 8 cubic, periodic and stoichiometric cells of 180 atoms, with no surface and no hydrogen of their own. A learned potential cooled each from a melt, at 10 K/ps from 1,900 to 700 K, at no pressure. r²SCAN relaxed the cells to zero pressure, though a cube keeps a shear stress of about 1 GPa, and aged them: it put a vacancy (neutral, and +2) or a proton at each O, or a hydride beside each metal atom, relaxed, undid that and relaxed again, and kept any form that was over 0.04 eV lower with no O–O or metal–metal bond. A wider search can still find lower ones. A sputtered or ALD film isn't made so, and its structure may differ.", "known_errors": "An initial-state shift can have the wrong sign beside a defect: in our first 450 or so defects, r²SCAN's hole added 0.4 to 1.0 eV at a hydroxyl, and took 0.3 to 1.0 eV from a metal with trapped electrons, 0.2 ± 0.1 from a hydride's metal and 0.1 ± 0.2 from an O beside a vacancy. Beside a charged defect that was alone, with no free carriers, the shifts would be roughly 0.2 eV higher for each positive charge and lower for each negative one, which can be 100% of them, and that isn't added. The few drawn atoms leave the zero of the shifts with a hole unsure by about 0.04 eV, or 8% of a shift of 0.5 eV. In five defects' cells, a cutoff of 600 eV or four k-points moved r²SCAN's shifts by at most 0.01 eV, or 2% of their mean size. Between gases, such shifts were within about 5% of those of PySCF with all electrons, though each metal had only two or three gases. No larger cell was tried, and no second code has repeated a film.", "lab_check": "Against hydroxyls' measured O 1s shifts in eight crystalline hydroxides and oxyhydroxides, r²SCAN's were 14% (0.16 eV) off on average, mostly too small, which passes our bar of 25%. LAK's and HSE06's were 12% off. In amorphous InGaZnO₄, ZnGa₂O₄ and ZnAl₂O₄, seven separations of O 1s from a metal's line, less the same in that metal's own oxide, were 92% (0.23 eV) off in r²SCAN, which misses that bar, though the sources themselves scatter by 0.1 to 0.3 eV. The shifts of metal–metal bonds in GaSe and InSe had the right sign and were 33% too small, but are too few for a test. No shift at a vacancy or a hydride was checked.", "series": "XPS shifts: oxygen vacancies in amorphous Ga₂O₃", "cell": {"name": "cell 6, site 112, from a later search", "atoms_with_no_defect": "Ga72 O108", "side_Å": 12.91, "film's_density_g/cm³": 5.26}, "charge": "+2", "metals_about_the_vacant_site_in_the_perfect_film": "Ga3", "atoms_within_4_Å_of_the_defect_or_described_below,_by_their_numbers_in_this_cell,_xyz_in_Å": "the vacant site: 0.00 0.00 0.00; O 141: 0.67 1.52 0.57; Ga 41: -0.03 0.13 1.76; O 117: -1.90 -0.28 1.12; Ga 7: -0.22 -2.03 -1.37; Ga 22: -2.40 0.44 -0.48; Ga 33: 0.08 2.29 -1.01; O 126: -1.73 -0.85 -1.62; O 73: 0.78 1.24 -2.31; O 91: 1.50 -1.43 -1.81; O 138: 0.08 -1.68 2.22; O 162: -1.73 2.03 -1.10; O 109: 2.12 0.08 2.01; Ga 4: 2.55 1.45 0.88; Ga 10: 2.37 0.30 -2.18; O 119: -0.83 -3.17 -0.06; O 122: -0.51 1.24 3.16; O 104: 3.27 1.02 -0.71; Ga 14: -1.24 -2.90 1.73; O 163: -2.68 2.42 1.45", "about_this_form": ["A wider search in r²SCAN has since found a lower form at this site and charge.", "The film doesn't go back once this defect is undone, so its changes include a lasting rearrangement."], "atoms": [{"line": "O 1s of atom 117", "is": "the most changed O within 4 Å", "neighbours_(and_how_many_O_each_metal_has)": "Ga at 1.83 Å (4 O), Ga at 2.01 Å (5 O), Ga at 2.10 Å (5 O)", "from_the_defect_Å": 2.22, "in_the_perfect_film": "Ga at 1.81 Å (4 O), Ga at 1.86 Å (5 O), Ga at 2.15 Å (5 O)", "moved_from_there_Å": 0.53, "initial-state_shift_in_r²SCAN_eV": 0.33, "of_which_the_change_from_the_perfect_film_eV": 0.88, "shift_with_the_hole_eV": {"r²SCAN": 0.08, "LAK": 0.08, "HSE06": 0.09}}, {"line": "Ga 2p of atom 41", "is": "the most changed metal within 4 Å", "neighbours": "O at 1.85, 1.88, 1.96, 2.01 and 2.17 Å; nearest metal Ga at 3.03 Å", "from_the_defect_Å": 1.77, "in_the_perfect_film": "O at 1.83, 1.84, 1.85 and 1.88 Å; nearest metal Ga at 3.04 Å", "moved_from_there_Å": 0.5, "initial-state_shift_in_r²SCAN_eV": 0.75, "of_which_the_change_from_the_perfect_film_eV": 0.94, "shift_with_the_hole_eV": {"r²SCAN": 0.72, "LAK": 0.76, "HSE06": 0.78}}], "other_atoms_within_4_Å": {"columns": "the atom (and its neighbours), its distance from the defect in Å, its initial-state shift in r²SCAN, and the change in that from the perfect film, in eV", "rows": ["O 141 (Ga3) 1.76 0.87 0.76", "Ga 7 (4 O, was 5 O) 2.46 0.30 0.53", "Ga 22 (4 O) 2.49 0.34 0.42", "Ga 33 (4 O) 2.50 0.32 0.28", "O 126 (Ga3) 2.52 0.12 0.65", "O 73 (Ga3) 2.74 0.22 0.03", "O 91 (Ga3) 2.75 0.35 0.51", "O 138 (Ga3) 2.79 0.49 0.35", "O 162 (Ga3) 2.89 0.66 0.05", "O 109 (Ga3, was Ga2) 2.92 0.24 0.70", "Ga 4 (4 O) 3.06 0.39 0.18", "Ga 10 (5 O) 3.24 0.08 0.12", "O 119 (Ga3) 3.28 0.10 0.41", "O 122 (Ga3) 3.43 0.36 0.14", "O 104 (Ga3) 3.50 0.22 0.10", "Ga 14 (4 O) 3.60 0.21 0.13", "O 163 (Ga2) 3.89 -0.76 -0.01"]}, "initial-state_shifts_in_r²SCAN_of_the_cell's_107_O": {"mean_change_from_the_perfect_film_of_the_12_within_4_Å_eV": 0.38, "greatest_eV": {"here": 1.48, "at_the_same_sites_in_the_perfect_film": 1.18}, "number_over_+0.8_eV": {"here": 8, "at_the_same_sites_in_the_perfect_film": 2}}, "rough_addition_to_the_shifts_beside_the_defect_if_it_were_alone,_with_no_background_or_free_carriers,_as_a_point_charge_in_the_film's_calculated_static_permittivity_eV": 0.47, "mean_seconds_for_one_hole_on_16_vCPUs,_with_the_last_two_starting_from_r²SCAN's_orbitals": {"the start in PBEsol": 284, "r²SCAN": 431, "LAK": 476, "HSE06": 2857}, "run_times": ["r²SCAN ground state, with core levels and field gradients, in VASP, 2 runs (179 to 180 atoms): 596 to 647 s each on 16 vCPUs (AMD EPYC, Intel Xeon).", "single points with a core hole in r²SCAN, then LAK, then HSE06, in VASP, 2 runs (179 atoms): 3,682 to 4,418 s each on 16 vCPUs (AMD EPYC, Intel Xeon).", "LAK ground state, with core levels and field gradients, in VASP (179 atoms): 931 s on 16 vCPUs (AMD EPYC).", "HSE06 ground state, with core levels and field gradients, in VASP (179 atoms): 2,535 s on 16 vCPUs (Intel Xeon)."]}